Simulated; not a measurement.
{"formula": "Nb2O5", "space_group": "P-1", "property": "refractive index and optical absorption", "method": {"name": "r²SCAN by independent particles, moved to HSE06's gap, without excitons, local fields, phonons or spin–orbit coupling", "program": "dft", "known_error": "In our tests on 54 crystals with direct gaps over 1.2 eV, it missed the refractive index measured below the gap by 3% on average, while Abbe numbers were about a quarter too high, and absorption near the edge was often only half the measured."}, "notes": ["The onsets share the error of HSE06's gap. In our tests on 25 oxides of early transition metals to which it gave 2 to 4 eV, HSE06 missed the measured gap, mostly an edge of absorption, by 0.4 eV on average, and was usually too wide.", "Coordinates of k are in the reciprocal axes of the conventional cell.", "The remaining notes are on the crystal's structure and ground state.", "The gap in r²SCAN is typically 20 to 30% too narrow, by our tests."], "caution": "The crystal's structure or ground state is in some doubt; see the notes after the results.", "values": {"refractive_index_at_long_wavelengths": 2.2, "electronic_permittivity": 4.84, "refractive_index_at_589_nm": 2.28, "refractive_index_at_589_nm_by_polarisation": {"along a": 2.26, "at 26° from b": 2.26, "at 27° from c": 2.32}, "birefringence_at_long_wavelengths": 0.059, "birefringence_at_589_nm": 0.062, "abbe_number": 20, "onset_of_direct_absorption_at_1_per_μm_eV": 3.92, "onset_above_band_gap_eV": 0.16, "onset_of_direct_absorption_at_10_per_μm_eV": 4.51, "direct_absorption_at_589_nm_per_μm": 0, "efficiency_of_an_ideal_solar_cell_0.5_μm_thick_by_direct_absorption_percent": 0.1}, "measured": ["Measured on Nb2O5 (B, C2/c): refractive index 2.64 (at 632.8 nm)."], "structure": {"cell": {"a": 7.657, "b": 11.3, "c": 11.412, "alpha": 88.01, "beta": 80.29, "gamma": 80.28}, "sites": [["Nb", "2i", 0.0787, 0.2078, 0.4395], ["Nb", "2i", 0.1426, 0.3186, 0.1158], ["Nb", "2i", 0.187, 0.4471, 0.8006], ["Nb", "2i", 0.1993, 0.8877, 0.3218], ["Nb", "2i", 0.2515, 0.9962, 0.9971], ["Nb", "2i", 0.2654, 0.4143, 0.5254], ["Nb", "2i", 0.3038, 0.1143, 0.6754], ["Nb", "2i", 0.3061, 0.5551, 0.2177], ["Nb", "2i", 0.3605, 0.672, 0.8936], ["Nb", "2i", 0.404, 0.791, 0.5643], ["O", "1a", 0, 0, 0], ["O", "1d", 0.5, 0, 0], ["O", "2i", 0.043, 0.3603, 0.5194], ["O", "2i", 0.0567, 0.1354, 0.6357], ["O", "2i", 0.0772, 0.5113, 0.1868], ["O", "2i", 0.0994, 0.2665, 0.2891], ["O", "2i", 0.1234, 0.6329, 0.8681], ["O", "2i", 0.1551, 0.0387, 0.3932], ["O", "2i", 0.1699, 0.3814, 0.9553], ["O", "2i", 0.1702, 0.8111, 0.5123], ["O", "2i", 0.1914, 0.1643, 0.0675], ["O", "2i", 0.2072, 0.5307, 0.6388], ["O", "2i", 0.2242, 0.9349, 0.1661], ["O", "2i", 0.2447, 0.3091, 0.7076], ["O", "2i", 0.2544, 0.7065, 0.2705], ["O", "2i", 0.2723, 0.0744, 0.8332], ["O", "2i", 0.2866, 0.4761, 0.3688], ["O", "2i", 0.3072, 0.834, 0.9343], ["O", "2i", 0.3273, 0.2068, 0.485], ["O", "2i", 0.3413, 0.609, 0.0431], ["O", "2i", 0.3676, 0.9644, 0.606], ["O", "2i", 0.3735, 0.3592, 0.1392], ["O", "2i", 0.3776, 0.7359, 0.7132], ["O", "2i", 0.4262, 0.492, 0.8108], ["O", "2i", 0.4458, 0.8583, 0.3605], ["O", "2i", 0.4821, 0.6384, 0.4833]], "relaxed_in": "r²SCAN", "starting_structure": "a calculated one from the Materials Project"}, "ground_state": {"method": "r²SCAN", "program": "dft", "energy_above_hull_meV_per_atom": 10, "magnetic_order": "none"}, "notes_on_the_results": {"notes": ["Every transition is moved up by 0.96 eV, which makes the least direct gap 3.77 eV, as in HSE06. That is also its band gap, to within 0.02 eV. The calculated cell is nearly 2 copies of a smaller one, whose bands it folds together, so the least direct gap here may be an indirect gap of that smaller cell.", "The transition across r²SCAN's least direct gap, at the zone-boundary point k = (0, 0.5, 0) in this cell's folded zone, is forbidden or nearly so: its Kane energy 2|p|²/m is under 0.01 eV. The first transition at that point whose mean Kane energy is 1 eV or more lies 0.96 eV higher.", "Some polarisation reaches 1 per μm at 3.85 eV, and at 3.99 eV all of them do, a spread of 0.14 eV. The first polarisation lies at 7° from b and the last at 44° from c, 62° apart. In between, the strongest absorption falls back to 2.0 per μm, at 3.98 eV.", "Up to 11 eV, the mean ε₂, smoothed by 0.1 eV, has peaks of 6.3 at 5.2 eV, 8.0 at 6.1 eV and 5.1 at 9.9 eV.", "The remaining notes are on the crystal's structure and ground state.", "The crystal lies 10 meV per atom above another structure of this formula, a measured one (COD 1528678) in space group C2/c."]}, "run_times": {"this_property": ["HSE06 single point with band energies (70 atoms, 6 k-points, bands at 7 k-points): 67 s on 32 vCPUs (AMD EPYC).", "r²SCAN single point with independent-particle optics (70 atoms, 24 k-points, 585 bands, k·p interpolation between the k-points): 3.7 min on 16 vCPUs (AMD EPYC).", "r²SCAN single point with independent-particle optics (70 atoms, 24 k-points, 1 k-point for the optics, 208 empty bands): 2.0 min on 16 vCPUs (AMD EPYC).", "Together these used 2.1 vCPU-hours."]}}